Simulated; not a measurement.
{"series": "Permittivity and gap: a (001) superlattice of rutile TiO₂ and SnO₂, stress-free", "what_changes": "the number of planes of each", "about": "These values are gathered from the members' own records, and the series may have further members that aren't given here. A pair of members is compared in the methods that have both. The methods disagree on it if two put it in opposite orders, each by more than any stated margin, and it's otherwise too close to tell if one is within that margin. Signs are counted likewise. A percentage is null where the mean size is within the margin. Agreement between methods doesn't show that they're right.", "quantities": [{"quantity": "1000 over the mean static permittivity", "methods_and_checks": [{"for": ["TiO₂ alone"], "about": "DFT in VASP at 0 K, in small ordered cells, from structures that the learned potential PET-MAD proposed. Each functional has its own relaxations. A ferroelectric cell's permittivity is that of one frozen domain. So a dopant or strain that makes it more polar can lower it here, and yet raise it at room temperature, by bringing the Curie point nearer. No such permittivity has a check against measurements. Of the checks against measurements that bear on such cells, r²SCAN+rVV10 passed 1 and missed 2, as the members' records say. Undoped rutile TiO₂ is much too soft here. Its permittivity in r²SCAN+rVV10 is about 270 along a and 440 along c, against a measured 90 and 167 at room temperature, and 115 and 251 at 4 K (Samara and Peercy). So it probably turns polar too readily with strain or dopants. In PBEsol even the stress-free crystal distorts, by its vibration at (½, ½, ¼), which the real one doesn't."}, {"for": ["7 and 1", "5 and 1", "3 and 1", "2 and 1", "1 and 1", "2 and 2", "3 and 3", "1 and 3"], "about": "DFT in VASP at 0 K, in small ordered cells, from structures that the learned potential PET-MAD proposed. Each functional has its own relaxations. A ferroelectric cell's permittivity is that of one frozen domain. So a dopant or strain that makes it more polar can lower it here, and yet raise it at room temperature, by bringing the Curie point nearer. No such permittivity has a check against measurements. Of the checks against measurements that bear on such cells, r²SCAN+rVV10 passed 1 and missed 2, as the members' records say. None was of a superlattice. Undoped rutile TiO₂ is much too soft here. Its permittivity in r²SCAN+rVV10 is about 270 along a and 440 along c, against a measured 90 and 167 at room temperature, and 115 and 251 at 4 K (Samara and Peercy). So it probably turns polar too readily with strain or dopants. In PBEsol even the stress-free crystal distorts, by its vibration at (½, ½, ¼), which the real one doesn't."}], "members": [{"member": "TiO₂ alone", "note": "Its own record lists a doubt.", "r²SCAN+rVV10": 3.1, "PBEsol": 2.1, "LDA": 4.1}, {"member": "7 and 1", "r²SCAN+rVV10": 4.9, "PBEsol": 4.5, "LDA": 4.7}, {"member": "5 and 1", "note": "Its own record lists a doubt.", "r²SCAN+rVV10": 5.3, "PBEsol": 4.2, "LDA": 4.4}, {"member": "3 and 1", "r²SCAN+rVV10": 7.4, "PBEsol": 6.6, "LDA": 7.4}, {"member": "2 and 1", "note": "Its own record lists a doubt.", "r²SCAN+rVV10": 18.4, "PBEsol": 19.1, "LDA": 17.0}, {"member": "1 and 1", "note": "By formal charges, its ions' shifts give a polarisation in µC/cm² of 11 in r²SCAN+rVV10, 13.5 in PBEsol and 9.2 in the LDA. Its own record lists a doubt.", "r²SCAN+rVV10": 28.7, "PBEsol": 34.3, "LDA": 23.0}, {"member": "2 and 2", "r²SCAN+rVV10": 15.0, "PBEsol": 12.3, "LDA": 18.0}, {"member": "3 and 3", "note": "By formal charges, its ions' shifts give a polarisation in µC/cm² of 8.4 in r²SCAN+rVV10, 10.1 in PBEsol and 6.7 in the LDA. Its own record lists a doubt.", "r²SCAN+rVV10": 16.8, "PBEsol": 15.8, "LDA": 15.5}, {"member": "1 and 3", "r²SCAN+rVV10": 50.2, "PBEsol": 45.9, "LDA": 49.8}], "agreement": {"margin": 0.5, "all methods": {"on_each_member's_sign": {"agree": 9, "disagree": 0}, "on_each_pair's_order": {"agree": 32, "disagree": 2, "too_close_to_tell": 2}}, "PBEsol against r²SCAN+rVV10": {"on_each_member's_sign": {"agree": 9, "disagree": 0}, "on_each_pair's_order": {"agree": 35, "disagree": 0, "too_close_to_tell": 1}, "mean_difference": -0.556, "mean_absolute_difference_as_percent_of_the_mean_size": 11.7, "mean_absolute_difference_in_changes_between_members_as_percent_of_their_mean_size": 17.4}, "LDA against r²SCAN+rVV10": {"on_each_member's_sign": {"agree": 9, "disagree": 0}, "on_each_pair's_order": {"agree": 32, "disagree": 2, "too_close_to_tell": 2}, "mean_difference": -0.656, "mean_absolute_difference_as_percent_of_the_mean_size": 9.3, "mean_absolute_difference_in_changes_between_members_as_percent_of_their_mean_size": 15.3}}}, {"quantity": "the gap, in eV", "methods_and_checks": [{"for": ["TiO₂ alone"], "about": "DFT in VASP at 0 K, in small ordered cells, from structures that the learned potential PET-MAD proposed. Each functional has its own relaxations, but for the hybrids and any G₀W₀, which are on the r²SCAN+rVV10 structures. Of the checks against measurements that bear on such cells, HSE06 passed 1 and missed none, as the members' records say."}, {"for": ["7 and 1", "5 and 1", "3 and 1", "2 and 1", "1 and 1", "2 and 2", "3 and 3", "1 and 3"], "about": "DFT in VASP at 0 K, in small ordered cells, from structures that the learned potential PET-MAD proposed. Each functional has its own relaxations, but for the hybrids and any G₀W₀, which are on the r²SCAN+rVV10 structures. Of the checks against measurements that bear on such cells, HSE06 passed 1 and missed none, as the members' records say. None was of a superlattice."}], "members": [{"member": "TiO₂ alone", "note": "Its own record lists a doubt.", "r²SCAN+rVV10": 2.21, "PBEsol": 1.87, "LDA": 1.84, "HSE06": 3.4, "dielectric-dependent hybrid": 3.0, "G₀W₀": 3.56}, {"member": "7 and 1", "r²SCAN+rVV10": 2.27, "PBEsol": 1.91, "LDA": 1.85, "HSE06": 3.48, "dielectric-dependent hybrid": 3.18}, {"member": "5 and 1", "note": "Its own record lists a doubt.", "r²SCAN+rVV10": 2.28, "PBEsol": 1.9, "LDA": 1.84, "HSE06": 3.52, "dielectric-dependent hybrid": 3.23}, {"member": "3 and 1", "r²SCAN+rVV10": 2.28, "PBEsol": 1.84, "LDA": 1.77, "HSE06": 3.51, "dielectric-dependent hybrid": 3.3}, {"member": "2 and 1", "note": "Its own record lists a doubt.", "r²SCAN+rVV10": 2.09, "PBEsol": 1.63, "LDA": 1.53, "HSE06": 3.33, "dielectric-dependent hybrid": 3.13}, {"member": "1 and 1", "note": "Its own record lists a doubt.", "r²SCAN+rVV10": 2.36, "PBEsol": 1.93, "LDA": 1.87, "HSE06": 3.59, "dielectric-dependent hybrid": 3.62}, {"member": "2 and 2", "r²SCAN+rVV10": 2.22, "PBEsol": 1.74, "LDA": 1.72, "HSE06": 3.52, "dielectric-dependent hybrid": 3.43}, {"member": "3 and 3", "note": "Its own record lists a doubt.", "r²SCAN+rVV10": 2.37, "PBEsol": 1.94, "LDA": 1.9, "HSE06": 3.64, "dielectric-dependent hybrid": 3.63}, {"member": "1 and 3", "r²SCAN+rVV10": 2.41, "PBEsol": 1.82, "LDA": 1.85, "HSE06": 3.75, "dielectric-dependent hybrid": 3.9}], "agreement": {"margin": 0.02, "all methods": {"on_each_member's_sign": {"agree": 9, "disagree": 0}, "on_each_pair's_order": {"agree": 17, "disagree": 13, "too_close_to_tell": 6}}, "PBEsol against r²SCAN+rVV10": {"on_each_member's_sign": {"agree": 9, "disagree": 0}, "on_each_pair's_order": {"agree": 23, "disagree": 6, "too_close_to_tell": 7}, "mean_difference": -0.434, "mean_absolute_difference_as_percent_of_the_mean_size": 19.1, "mean_absolute_difference_in_changes_between_members_as_percent_of_their_mean_size": 74.6}, "LDA against r²SCAN+rVV10": {"on_each_member's_sign": {"agree": 9, "disagree": 0}, "on_each_pair's_order": {"agree": 22, "disagree": 2, "too_close_to_tell": 12}, "mean_difference": -0.48, "mean_absolute_difference_as_percent_of_the_mean_size": 21.1, "mean_absolute_difference_in_changes_between_members_as_percent_of_their_mean_size": 65.9}, "HSE06 against r²SCAN+rVV10": {"on_each_member's_sign": {"agree": 9, "disagree": 0}, "on_each_pair's_order": {"agree": 28, "disagree": 1, "too_close_to_tell": 7}, "mean_difference": 1.25, "mean_absolute_difference_as_percent_of_the_mean_size": 54.9, "mean_absolute_difference_in_changes_between_members_as_percent_of_their_mean_size": 46.8}, "dielectric-dependent hybrid against r²SCAN+rVV10": {"on_each_member's_sign": {"agree": 9, "disagree": 0}, "on_each_pair's_order": {"agree": 27, "disagree": 4, "too_close_to_tell": 5}, "mean_difference": 1.1, "mean_absolute_difference_as_percent_of_the_mean_size": 48.5, "mean_absolute_difference_in_changes_between_members_as_percent_of_their_mean_size": 227.3}}}, {"quantity": "1000 over the static permittivity normal to the layers", "methods_and_checks": ["DFT in VASP at 0 K, in small ordered cells, from structures that the learned potential PET-MAD proposed. Each functional has its own relaxations. A ferroelectric cell's permittivity is that of one frozen domain. So a dopant or strain that makes it more polar can lower it here, and yet raise it at room temperature, by bringing the Curie point nearer. No such permittivity has a check against measurements. Of the checks against measurements that bear on such cells, r²SCAN+rVV10 passed 1 and missed 2, as the members' records say. None was of a superlattice. Undoped rutile TiO₂ is much too soft here. Its permittivity in r²SCAN+rVV10 is about 270 along a and 440 along c, against a measured 90 and 167 at room temperature, and 115 and 251 at 4 K (Samara and Peercy). So it probably turns polar too readily with strain or dopants. In PBEsol even the stress-free crystal distorts, by its vibration at (½, ½, ¼), which the real one doesn't."], "members": [{"member": "7 and 1", "r²SCAN+rVV10": 4.8, "PBEsol": 3.8, "LDA": 5.1}, {"member": "5 and 1", "note": "Its own record lists a doubt.", "r²SCAN+rVV10": 3.8, "LDA": 4.6}, {"member": "3 and 1", "r²SCAN+rVV10": 6.0, "PBEsol": 5.3, "LDA": 6.8}, {"member": "2 and 1", "note": "Its own record lists a doubt.", "r²SCAN+rVV10": 21.5, "PBEsol": 21.1, "LDA": 20.8}, {"member": "1 and 1", "note": "By formal charges, its ions' shifts give a polarisation in µC/cm² of 11 in r²SCAN+rVV10, 13.5 in PBEsol and 9.2 in the LDA. Its own record lists a doubt.", "r²SCAN+rVV10": 16.3, "PBEsol": 23.6, "LDA": 11.6}, {"member": "2 and 2", "r²SCAN+rVV10": 39.9, "PBEsol": 37.9, "LDA": 40.3}, {"member": "3 and 3", "note": "By formal charges, its ions' shifts give a polarisation in µC/cm² of 8.4 in r²SCAN+rVV10, 10.1 in PBEsol and 6.7 in the LDA. Its own record lists a doubt.", "r²SCAN+rVV10": 40.4, "PBEsol": 38.9, "LDA": 40.7}, {"member": "1 and 3", "r²SCAN+rVV10": 53.4, "PBEsol": 50.3, "LDA": 53.8}]}, {"quantity": "the permittivity between fields of ±1 MV/cm normal to the layers", "methods_and_checks": ["DFT in VASP at 0 K, in small ordered cells, from structures that the learned potential PET-MAD proposed. Each functional has its own relaxations. Of the checks against measurements that bear on such cells, r²SCAN+rVV10 passed none and missed 1, as the members' records say. None was of a superlattice."], "members": [{"member": "7 and 1", "r²SCAN+rVV10": 178.0, "PBEsol": 206.0, "LDA": 170.0}, {"member": "5 and 1", "note": "Its own record lists a doubt.", "r²SCAN+rVV10": 183.0, "PBEsol": 215.0, "LDA": 168.0}, {"member": "3 and 1", "r²SCAN+rVV10": 146.0, "PBEsol": 160.0, "LDA": 137.0}, {"member": "2 and 1", "note": "Its own record lists a doubt.", "r²SCAN+rVV10": 46.5, "PBEsol": 47.3, "LDA": 48.1}, {"member": "1 and 1", "note": "The field switches it in r²SCAN+rVV10 and the LDA. Its own record lists a doubt.", "r²SCAN+rVV10": 268.0, "PBEsol": 44.9, "LDA": 251.0}, {"member": "2 and 2", "r²SCAN+rVV10": 25.0, "PBEsol": 26.3, "LDA": 24.8}, {"member": "3 and 3", "note": "Its own record lists a doubt.", "r²SCAN+rVV10": 24.7, "PBEsol": 25.7, "LDA": 24.5}, {"member": "1 and 3", "r²SCAN+rVV10": 18.7, "PBEsol": 19.9, "LDA": 18.6}], "agreement": {"margin": 5.1, "all methods": {"on_each_member's_sign": {"agree": 8, "disagree": 0}, "on_each_pair's_order": {"agree": 22, "disagree": 3, "too_close_to_tell": 3}}, "PBEsol against r²SCAN+rVV10": {"on_each_member's_sign": {"agree": 8, "disagree": 0}, "on_each_pair's_order": {"agree": 22, "disagree": 3, "too_close_to_tell": 3}, "mean_difference": -18.1, "mean_absolute_difference_as_percent_of_the_mean_size": 33.9, "mean_absolute_difference_in_changes_between_members_as_percent_of_their_mean_size": 63.4}, "LDA against r²SCAN+rVV10": {"on_each_member's_sign": {"agree": 8, "disagree": 0}, "on_each_pair's_order": {"agree": 26, "disagree": 0, "too_close_to_tell": 2}, "mean_difference": -5.99, "mean_absolute_difference_as_percent_of_the_mean_size": 5.7, "mean_absolute_difference_in_changes_between_members_as_percent_of_their_mean_size": 7.7}}}]}